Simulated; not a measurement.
{"formula": "CuMg2GaS4", "space_group": "I-42m", "property": "point defect", "of": {"defect": "Ga on Mg's site"}, "method": {"name": "HSE06 supercell at one k-point, with the atoms held where r²SCAN left them after a search in PBEsol, and corrected for its size", "program": "VASP 6.6.1, with our DFT code for the band gap and the permittivities, and pydefect 0.10.1 for the correction", "known_error": "This sort of defect wasn't checked systematically, but donors' levels deeper than 0.1 eV were 0.3 eV from measured ones on average, and anion vacancies' 0.5 eV."}, "notes": ["Charges from +1 to −1 were calculated, in a supercell of 48 atoms whose images lie 10.3 Å apart. There, at one mean-value k-point, away from Γ, VASP relaxed eleven defect structures with PBEsol, and then, with r²SCAN, the best at each charge that the defect held. A relaxation stops, often at its first step in the second functional, once it is predicted to gain under 4 meV more in the first or 8 meV in the second, and that gain is counted. One that runs out of steps may have up to 50 meV left. The size correction (after Kumagai and Oba) uses a static permittivity of 7.5 to 7.7 by axis.", "Only the nearest neighbours are listed, so longer bonds may be left out.", "The remaining notes are on the crystal's structure and ground state.", "r²SCAN puts Cu's and Ag's filled d levels too high, so such a compound's gap is typically 0.6 to 1.1 eV too narrow, and can close."], "caution": "Some of these results are doubtful; see the notes after them.", "structure": {"cell": {"a": 5.494, "c": 10.919}, "sites": [["Cu", "2a", 0, 0, 0], ["Mg", "4d", 0, 0.5, 0.25], ["Ga", "2b", 0, 0, 0.5], ["S", "8i", 0.2464, 0.2464, 0.384]], "relaxed_in": "r²SCAN", "starting_structure": "a calculated one, made by putting other elements into a structure from the Materials Project or the Crystallography Open Database and relaxing it with the learned potential PET-OMat"}, "values": {"host_band_gap_eV": 2.96, "stable_charges": null, "transition_levels": [{"charges": "+1/-1", "above_valence_band_eV": null, "below_conduction_band_eV": null}]}, "ground_state": {"method": "r²SCAN", "program": "our DFT code", "energy_above_hull_meV_per_atom": 38, "magnetic_order": "none"}, "notes_on_the_results": {"notes": ["VASP then ran HSE06 on four of the defect's structures and on the perfect cell, with the atoms held. Those are the states that were stable in r²SCAN or might become so, and the hybrid hasn't tested any other charge. The valence-band top is the perfect cell's highest level, moved by r²SCAN's step from its k-point to the true top, and the gap of 3.0 eV is HSE06's by our DFT code.", "As the Fermi level rises through the gap, the defect's charge seems to go from +1 to −1. (+1/−1) isn't settled: at a charge of 0, the study in r²SCAN, with self-interaction taken out, traps its electron, and the hybrid binds it less than that study does, and by under 0.6 eV if at all, on a structure from that study. Whatever that state's energy, the charges +1 and −1 cross 2.68 eV above the valence-band top and 0.27 eV below the conduction-band bottom, so the donor level is at least that deep. The charge of −1 may not be stable at all, since the state at a charge of 0 may lie lower.", "Counting from the valence-band top, the study from r²SCAN's energies, in the same gap, has (+1/0) at 2.36 eV; (0/−1) unsettled at 2.89 eV. That study's energy at a charge of 0 isn't plain r²SCAN's, whose self-interaction tends to spread a carrier. The trapped electron's energy is taken from its orbital, as calculated in the same structure without that carrier. Not all of that study's levels are settled.", "At a charge of +1, it has 4 S at 2.32 Å, where Mg had 4 S at 2.43 Å. At a charge of −1, it has 3 S at 2.42 to 2.63 Å, 1 Mg at 2.73 Å and 1 Cu at 2.76 Å, where Mg had 4 S at 2.43 Å (of which 1 S is now 3.64 Å away), and lies 1.4 Å off the site.", "With self-interaction taken out, the study in r²SCAN traps an electron 0.60 eV from the conduction-band bottom, at a charge of 0. Methods can differ by half an eV or more on such a carrier, even on one structure.", "These further numbers aren't settled. A state at a charge of 0 isn't counted, since a carrier is bound less than in r²SCAN with its self-interaction taken out. If it is counted, then by HSE06's own states, at +1, 0 and −1, the metastable (+1/0) lies 0.16 eV below the conduction-band bottom.", "HSE06 often makes so wide a gap too narrow, by a few tenths of an eV or, in the widest, by over 2 eV, so levels may lie further from one edge or both than is given, and one just inside the true gap may be missed."]}, "run_times": {"this_property": ["Our DFT code, r²SCAN single point (8 atoms, 75 k-points): 9 s on 4 vCPUs (Intel Xeon Platinum 8124M).", "Our DFT code, HSE06 single point with band energies (8 atoms, 75 k-points, bands at 2 k-points): 36 s on 16 vCPUs (AMD EPYC).", "Our DFT code, r²SCAN single point with band energies (8 atoms, 147 k-points, bands at 4 k-points): 6 s on 4 vCPUs (Intel Xeon 6975P-C).", "Our DFT code, r²SCAN DFPT Γ-point phonons, permittivity and Born charges with their ground state (8 atoms, 5×5×5 k-mesh, further k-points of its own for the field's response): 28 s on 16 vCPUs (AMD EPYC).", "pydefect, finite-size charge corrections, 20 runs: 2 to 3 s each on 4 vCPUs, summing to 51 s.", "Its runs, timed or not, include those on the perfect crystal, and the semilocal search for the defect's structures."]}}